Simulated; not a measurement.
{"formula": "Ce3(BO3)2Cl3", "space_group": "P6_3/m", "property": "phonon spectrum", "method": {"name": "harmonic phonons by finite displacements in r²SCAN+U", "program": "The DFT code for the forces and phonopy 4.13 for the interpolation, with our own scripts for the force constants and sums", "known_error": "In our tests of r²SCAN on magnetic insulators, mostly with a U, the highest optical frequency at Γ, without any longitudinal shift, was typically 1% from the measured one and at worst 35% (17 crystals), and the entropy, which lacks the spins' part, up to 22% too low (4)."}, "notes": ["The force constants are from frozen waves at 4 distinct wavevectors, on a superlattice that is at least 11 Å across.", "Its magnetic state has less symmetry than its space group, as has any distortion that comes with it, which can split modes, and where it makes two kinds of one named point, the softer is listed.", "The LO–TO splitting is from Born charges and ε∞ found by perturbation theory with PBEsol+U, on the crystal as relaxed in PBEsol+U, with a U of 4 eV on Ce, so the longitudinal modes and the highest frequency are less sure than the rest.", "The optical frequencies at Γ are without the shift of the longitudinal modes.", "The sums over the modes are given whether or not the crystal survives to each temperature, and leave out anharmonicity, thermal expansion and the spins' part.", "An instability between the calculated wavevectors could be missed, as could a weak one to a uniform strain.", "The Debye temperature is that of a Debye spectrum with the same mean frequency, and can lie far from the usual one, which rests on the sound waves.", "The dispersion's lines are in the reciprocal axes of the conventional cell, and run from Γ up to the wave that doubles the primitive cell. A point with * is interpolated, which is least sure for the lowest branches, and can make a real mode imaginary. At ζ = 0 the longitudinal modes have their shift for that direction.", "The remaining notes are on the crystal's structure and ground state.", "In our tests on UO₂, CeO₂ and CeF₃, the gap in r²SCAN+U was about 1 to 3 eV too narrow (against the measured gaps in Chen and Kaltsoyannis, J. Phys. Chem. C 126, 11426, 2022; Lukens et al., Chemical Science, 2023; and Itoh et al., Journal of Luminescence, 2009).", "r²SCAN+U can choose the wrong magnetic order, or give one to a crystal that really has none."], "caution": "Some of these results are doubtful; see the notes after them.", "values": {"has_imaginary_modes": false, "highest_frequency_cm-1": 1352, "optical_frequencies_at_gamma_cm-1": [30, 30, 79, 81, 90, 95, 95, 103, 103, 110, 110, 115, 115, 116, 119, 119, 124, 126, 127, 127, 134, 134, 137, 137, 137, 137, 149, 150, 153, 175, 175, 176, 178, 203, 208, 210, 210, 213, 213, 217, 227, 227, 246, 246, 252, 252, 254, 254, 264, 288, 288, 341, 354, 354, 389, 389, 389, 573, 573, 581, 581, 603, 603, 617, 617, 702, 702, 780, 782, 938, 949, 958, 959, 1229, 1229, 1247, 1247, 1262, 1262, 1325, 1325], "highest_longitudinal_frequency_at_gamma_cm-1": 1328, "frequencies_at_zone_boundary_cm-1": {"M": [21, 24, 27, 50, 69, 81, 84, 85, 92, 96, 103, 105, 107, 108, 111, 113, 115, 116, 120, 122, 122, 122, 131, 132, 136, 138, 140, 143, 150, 150, 154, 157, 159, 171, 174, 187, 196, 201, 203, 205, 208, 217, 221, 228, 242, 247, 248, 249, 256, 256, 265, 296, 302, 318, 346, 349, 354, 388, 394, 405, 573, 576, 578, 581, 598, 600, 615, 624, 702, 702, 780, 781, 942, 946, 958, 959, 1229, 1235, 1242, 1247, 1263, 1309, 1333, 1346], "A": [61, 61, 61, 61, 84, 84, 85, 85, 90, 90, 100, 100, 110, 110, 112, 112, 130, 130, 131, 131, 131, 131, 141, 141, 142, 142, 145, 145, 169, 169, 190, 190, 196, 196, 197, 197, 197, 197, 213, 213, 214, 214, 235, 235, 254, 254, 254, 254, 293, 293, 297, 297, 298, 298, 328, 328, 328, 328, 360, 360, 587, 587, 588, 588, 598, 598, 598, 598, 741, 741, 764, 764, 947, 947, 955, 955, 1243, 1243, 1244, 1244, 1281, 1281, 1281, 1281], "L": [64, 64, 70, 70, 79, 79, 86, 86, 91, 91, 95, 95, 110, 110, 114, 114, 120, 120, 129, 129, 136, 136, 136, 136, 141, 141, 152, 152, 168, 168, 182, 182, 185, 185, 191, 191, 199, 199, 224, 224, 230, 230, 244, 244, 252, 252, 258, 258, 292, 292, 294, 294, 296, 296, 332, 332, 340, 340, 346, 346, 585, 585, 588, 588, 596, 596, 600, 600, 740, 740, 761, 761, 948, 948, 953, 953, 1244, 1244, 1258, 1258, 1274, 1274, 1282, 1282]}, "dispersion_cm-1": {"(ζ, 0, 0)": {"ζ = 0": [0, 0, 0, 30, 30, 79, 81, 90, 95, 95, 103, 103, 110, 110, 115, 116, 117, 119, 124, 126, 127, 127, 131, 134, 137, 137, 137, 137, 140, 149, 150, 153, 175, 175, 176, 178, 203, 208, 210, 213, 213, 217, 227, 227, 235, 246, 246, 252, 254, 254, 264, 288, 288, 320, 341, 354, 354, 389, 389, 404, 573, 573, 581, 581, 603, 603, 617, 619, 702, 702, 780, 782, 938, 949, 958, 959, 1229, 1229, 1247, 1247, 1262, 1325, 1325, 1328], "ζ = 1/4*": [13, 28, 29, 32, 52, 72, 86, 89, 94, 97, 98, 104, 109, 111, 112, 115, 117, 119, 120, 125, 127, 128, 130, 132, 136, 138, 139, 142, 146, 147, 151, 156, 166, 173, 177, 184, 201, 202, 206, 208, 212, 215, 224, 227, 241, 244, 248, 252, 254, 256, 264, 292, 296, 320, 343, 352, 354, 389, 391, 404, 573, 574, 580, 581, 600, 601, 616, 622, 702, 702, 780, 782, 939, 948, 958, 959, 1229, 1231, 1245, 1247, 1263, 1313, 1329, 1341], "ζ = 1/2": [21, 24, 27, 50, 69, 81, 84, 85, 92, 96, 103, 105, 107, 108, 111, 113, 115, 116, 120, 122, 122, 122, 131, 132, 136, 138, 140, 143, 150, 150, 154, 157, 159, 171, 174, 187, 196, 201, 203, 205, 208, 217, 221, 228, 242, 247, 248, 249, 256, 256, 265, 296, 302, 318, 346, 349, 354, 388, 394, 405, 573, 576, 578, 581, 598, 600, 615, 624, 702, 702, 780, 781, 942, 946, 958, 959, 1229, 1235, 1242, 1247, 1263, 1309, 1333, 1346]}, "(ζ, ζ, 0)": {"ζ = 0": [0, 0, 0, 30, 30, 79, 81, 90, 95, 95, 103, 103, 110, 110, 115, 116, 117, 119, 124, 126, 127, 127, 131, 134, 137, 137, 137, 137, 140, 149, 150, 153, 175, 175, 176, 178, 203, 208, 210, 213, 213, 217, 227, 227, 235, 246, 246, 252, 254, 254, 264, 288, 288, 320, 341, 354, 354, 389, 389, 404, 573, 573, 581, 581, 603, 603, 617, 619, 702, 702, 780, 782, 938, 949, 958, 959, 1229, 1229, 1247, 1247, 1262, 1325, 1325, 1328], "ζ = 1/3*": [21, 26, 26, 61, 61, 76, 83, 90, 95, 95, 101, 101, 109, 109, 112, 112, 115, 116, 118, 118, 129, 131, 131, 132, 134, 134, 141, 148, 148, 149, 157, 157, 166, 166, 172, 187, 190, 202, 202, 202, 214, 214, 218, 235, 235, 246, 252, 255, 255, 258, 258, 300, 300, 319, 348, 348, 352, 394, 394, 402, 573, 577, 577, 581, 595, 607, 607, 629, 702, 702, 781, 781, 944, 944, 959, 959, 1229, 1238, 1238, 1247, 1268, 1316, 1316, 1352], "ζ = 1/2": [21, 24, 27, 50, 69, 81, 84, 85, 92, 96, 103, 105, 107, 108, 111, 113, 115, 116, 120, 122, 122, 122, 131, 132, 136, 138, 140, 143, 150, 150, 154, 157, 159, 171, 174, 187, 196, 201, 203, 205, 208, 217, 221, 228, 242, 247, 248, 249, 256, 256, 265, 296, 302, 318, 346, 349, 354, 388, 394, 405, 573, 576, 578, 581, 598, 600, 615, 624, 702, 702, 780, 781, 942, 946, 958, 959, 1229, 1235, 1242, 1247, 1263, 1309, 1333, 1346]}, "(0, 0, ζ)": {"ζ = 0": [0, 0, 0, 30, 30, 79, 82, 95, 95, 103, 103, 110, 110, 115, 115, 116, 119, 119, 121, 124, 127, 127, 134, 134, 137, 137, 137, 137, 149, 150, 153, 162, 175, 175, 176, 178, 203, 208, 210, 210, 213, 213, 217, 227, 227, 246, 246, 252, 252, 254, 264, 288, 288, 330, 341, 354, 354, 389, 389, 389, 573, 573, 581, 581, 603, 603, 617, 617, 702, 726, 780, 782, 939, 949, 958, 959, 1229, 1229, 1247, 1247, 1262, 1262, 1325, 1325], "ζ = 1/4*": [28, 28, 58, 58, 59, 84, 88, 97, 98, 98, 102, 106, 107, 111, 111, 112, 121, 122, 126, 127, 130, 137, 141, 142, 143, 143, 143, 149, 153, 168, 171, 173, 177, 184, 185, 185, 203, 204, 208, 209, 213, 214, 219, 238, 240, 251, 253, 255, 263, 265, 266, 288, 288, 327, 338, 338, 340, 373, 373, 381, 578, 578, 584, 584, 600, 600, 610, 610, 716, 735, 772, 777, 941, 950, 956, 957, 1233, 1233, 1252, 1254, 1258, 1260, 1310, 1311], "ζ = 1/2": [61, 61, 61, 61, 84, 84, 85, 85, 90, 90, 100, 100, 110, 110, 112, 112, 130, 130, 131, 131, 131, 131, 141, 141, 142, 142, 145, 145, 169, 169, 190, 190, 196, 196, 197, 197, 197, 197, 213, 213, 214, 214, 235, 235, 254, 254, 254, 254, 293, 293, 297, 297, 298, 298, 328, 328, 328, 328, 360, 360, 587, 587, 588, 588, 598, 598, 598, 598, 741, 741, 764, 764, 947, 947, 955, 955, 1243, 1243, 1244, 1244, 1281, 1281, 1281, 1281]}}, "density_of_states": {"bin_width_cm-1": 100, "percent_of_modes": [13, 31, 18, 9, 0, 7, 3, 5, 0, 5, 0, 0, 8, 2]}, "mean_frequency_cm-1": 388, "mean_frequency_by_element_cm-1": {"Ce": 120, "B": 901, "O": 464, "Cl": 163}, "debye_temperature_of_the_mean_frequency_K": 745, "widest_gap_cm-1": 270, "branch_groups": [{"branches": 60, "range_cm-1": [0, 405], "kinetic_energy_percent": {"O": 36, "Cl": 30, "Ce": 30}}, {"branches": 8, "range_cm-1": [573, 629], "kinetic_energy_percent": {"O": 91}}, {"branches": 2, "range_cm-1": [702, 743], "kinetic_energy_percent": {"B": 79, "O": 21}}, {"branches": 2, "range_cm-1": [761, 782], "kinetic_energy_percent": {"B": 78, "O": 22}}, {"branches": 4, "range_cm-1": [938, 959], "kinetic_energy_percent": {"O": 99}}, {"branches": 8, "range_cm-1": [1229, 1352], "kinetic_energy_percent": {"B": 73, "O": 26}}], "zero_point_energy_meV_per_atom": 72.2, "vibrational_free_energy_meV_per_atom": {"50 K": 72, "100 K": 69, "200 K": 56, "298 K": 35, "600 K": -64, "1000 K": -250}, "vibrational_entropy_J_per_K_mol_atoms": {"50 K": 2.4, "100 K": 7.7, "200 K": 17.1, "298 K": 24.0, "600 K": 38.4, "1000 K": 50.3}, "isochoric_heat_capacity_J_per_K_mol_atoms": {"50 K": 4.8, "100 K": 10.7, "200 K": 16.0, "298 K": 18.7, "600 K": 22.3, "1000 K": 23.8}, "isochoric_specific_heat_at_298_K_J_per_g_K": 0.406, "mean_on_site_force_constant_N_per_m": {"Ce": 158, "B": 618, "O": 301, "Cl": 63}, "rms_displacement_along_one_axis_at_298_K_Å": {"Ce": 0.092, "B": 0.083, "O": 0.113, "Cl": 0.114}, "rms_displacement_along_one_axis_at_0_K_Å": {"Ce": 0.036, "B": 0.053, "O": 0.062, "Cl": 0.058}, "rms_displacement_by_axis_at_298_K_Å": {"Ce": {"c": 0.111, "perpendicular to c": 0.081}, "B": {"c": 0.087, "perpendicular to c": 0.081}, "O": {"c": 0.136, "perpendicular to c": 0.1}, "Cl": {"c": 0.127, "perpendicular to c": 0.107}}}, "structure": {"cell": {"a": 9.243, "c": 5.812}, "sites": [["Ce", "6h", 0.0494, 0.3871, 0.25], ["B", "4f", "1/3", "2/3", 0.5142], ["O", "12i", 0.1707, 0.6314, 0.0007], ["Cl", "6h", 0.2411, 0.2045, 0.25]], "relaxed_in": "r²SCAN+U (U = 1 eV on Ce)", "starting_structure": "a measured one from the Crystallography Open Database"}, "ground_state": {"method": "r²SCAN+U", "program": "dft", "energy_above_hull_meV_per_atom": 8, "magnetic_order": "ferromagnetic", "kind_of_order_is_decided_in_this_method": false}, "notes_on_the_results": {"notes": ["The zone's boundary is listed only where a wave doubles the cell. The softest mode there has 68% of its kinetic energy on Ce and 22% on O, and moves the atoms mostly along c. O moves furthest.", "The forces are those of its calculated ferromagnetic order at 0 K.", "Its d or f orbitals are ordered, and how its modes split depends on which of their states the search found.", "The remaining notes are on the crystal's structure and ground state.", "The magnetic order is undecided, since the lowest states are too close to rank with confidence."]}, "run_times": {"this_property": ["r²SCAN+U single point, 127 runs (spin-polarised): from 1.9 min (28 atoms, 72 k-points) to 32 min (56 atoms, 36 k-points) on 16 vCPUs (AMD EPYC), summing to 33 h.", "PBEsol+U single point, 2 runs (28 atoms, 36 k-points, spin-polarised): 88 s to 1.8 min each on 4 vCPUs (AMD EPYC).", "PBEsol+U search for the lowest filling of the orbitals (28 atoms, 12 k-points, spin-polarised, light settings): 5.1 min on 4 vCPUs (AMD EPYC).", "PBEsol+U relaxation, 2 runs (28 atoms, spin-polarised): 2.6 min (112 k-points, 2 steps) and 6.0 min (36 k-points, 14 steps) on 16 vCPUs (AMD EPYC).", "PBEsol+U single point with band energies, 2 runs (28 atoms, 112 k-points, spin-polarised): 90 s (bands at 54 k-points) and 2.0 min (bands at 50 k-points) on 16 vCPUs (AMD EPYC).", "PBEsol+U DFPT permittivity and Born charges with their ground state (28 atoms, 36 k-points, 96-point k-mesh for the field's response in a reduced basis, spin-polarised): 6.0 min on 16 vCPUs (AMD EPYC).", "phonopy, phonon spectrum and thermal properties from given force constants (28 atoms): 11 s on 4 vCPUs (Intel Xeon).", "phonopy, phonon density of states from given force constants (28 atoms): 6 s on 4 vCPUs (Intel Xeon).", "phonopy, phonon dispersion from given force constants (28 atoms): 3 s on 4 vCPUs (Intel Xeon).", "Together these used 528 vCPU-hours."]}}